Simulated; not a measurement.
{"formula": "Ba3Mg2Bi2Sb2", "space_group": "C2/m", "property": "optical response and colour of a metal", "method": {"name": "r²SCAN+rVV10", "program": "dft", "known_error": "In our tests on 21 metals, its reflectance near 633 nm missed the measured one by 4 percentage points in the median, but by 19 to 28 in copper, TiN and AuAl₂, and in an earlier test by 38 in VN."}, "notes": ["The spectrum is that of independent particles, without local fields or spin–orbit coupling. The free electrons' damping isn't calculated, but taken as 0.1 eV. The transitions between bands are smeared by 0.1 eV, and their lifetimes, which would smooth peaks and dips, are left out.", "A reflectance is a flat surface's at normal incidence, and the colour is that of its mirror reflection in daylight. They and ε are means over polarisations. The film is free-standing and has that mean ε, and the sunlight is AM1.5G. The sphere is far smaller than the wavelength, and a value for a range is a mean over photon energy."], "caution": "Some of these results are doubtful; see the notes after them.", "structure": {"cell": {"a": 18.272, "b": 4.899, "c": 7.831, "beta": 112.54}, "sites": [["Ba", "2a", 0, 0, 0], ["Ba", "4i", 0.137, 0, 0.5761], ["Mg", "4i", 0.3238, 0, 0.0257], ["Bi", "4i", 0.2077, 0, 0.2009], ["Sb", "4i", 0.489, 0, 0.3099]], "relaxed_in": "r²SCAN+rVV10", "starting_structure": "a calculated one from the Open Quantum Materials Database"}, "values": {"unscreened_plasma_energy_of_free_electrons_eV": null, "polarisation_of_plasmon_and_onset": "none, as they are those of the mean ε", "lowest_plasmon_eV": null, "interband_onset_eV": null, "reflectance_percent": {"450 nm": 43, "550 nm": 39, "633 nm": 38, "650 nm": 38}, "permittivity_at_633_nm": {"ε1": 16, "ε2": 6.6}, "interband_ε2": {"0.5 eV": 1.1, "0.75 eV": 1.1, "1 eV": 1.3, "1.25 eV": 1.6, "1.5 eV": 2.2, "2 eV": 7.1, "3 eV": 16, "5 eV": 7.3}, "colour_CIELAB": {"L*": 69, "a*": 0, "b*": -4, "C*": 4}, "sunlight_absorbed_by_an_opaque_piece_percent": 64, "daylight_through_a_10_nm_film_percent": 36, "width_of_hyperbolic_range_eV": 0.0, "absorption_of_a_small_sphere_in_water_um2_per_um3": {"400 to 700 nm": 7.3, "700 to 1350 nm": 1.0}, "mean_interband_ε2_from_800_to_2500_nm": 1.4}, "ground_state": {"method": "r²SCAN+rVV10", "program": "dft", "energy_above_hull_meV_per_atom": 29, "magnetic_order": "none"}, "notes_on_the_results": {"notes": ["In this method it is a semimetal, whose few free carriers depend on how the Fermi level is smeared. Their plasma energy comes out about 0.8 eV (1.1 at 3° from c, 0.9 along b and 0.3 nearly perpendicular to the bc plane), which is too rough to count as a value, and the plasmon gets none either.", "Up to 8 eV, the mean ε₂ of the transitions between bands has a local peak of 16 at 3.6 eV. It is already over 1 at 0.3 eV, the lowest energy that is looked at, so no onset is given.", "At 633 nm, depending on the polarisation, the reflectance runs from 36 to 40%, a contrast of 4 points.", "The absorption of a small sphere of it in water has no strong, clear peak between 0.5 and 5 eV, but rises to 72 μm² per μm³ by 5 eV. The sphere's plasmon needs ε₁ near −3.5 and a small ε₂.", "From 3.65 eV to 3.86 eV, ε₁ is negative for one polarisation and positive for another. But to count as hyperbolic it has to be larger in size than ε₂ in both, and no such range is 0.05 eV wide. Within that stretch it comes nearest at 3.71 eV, where ε is −2.2 + 19i at 35° from c and 1.4 + 14i at 13° from a.", "The remaining notes are on the crystal's structure and ground state.", "The ground state's bands, in r²SCAN+rVV10, touch or overlap only slightly, and that functional can close a real gap.", "Spin–orbit coupling takes the ground state's density of states at the Fermi level from 0.09 to 0.15 per eV per atom."]}, "run_times": {"this_property": ["r²SCAN+rVV10 single point with independent-particle optics (9 atoms, 200 k-points, 100-point k-mesh for the optics, 156 bands, k·p interpolation between the k-points): 43 s on 16 vCPUs (AMD EPYC)."]}}